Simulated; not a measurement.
{"formula": "Ti8PtAu3", "space_group": "P4/mmm", "property": "electric field gradients and quadrupole couplings", "method": {"name": "r²SCAN", "program": "dft", "known_error": "These runs use's own PAW data, which differ from the ground state's."}, "notes": ["The gradients are for atoms at rest. Vzz is the tensor's principal value of largest size. A coupling is the size of eQVzz/h, for the isotope's tabulated quadrupole moment Q (Stone, IAEA, INDC(NDS)-0833, 2021). A site's number counts its element's sites in the structure's order.", "Spin–orbit coupling is left out, which can move the gradients at and beside Pt and Au. In our tests it moved some heavy elements' by next to nothing, and Bi's in Bi₂Se₃ by over half.", "We haven't compared a gradient at Pt with measurement, so the known error doesn't cover it."], "caution": "Some of these results are doubtful; see the notes after them.", "structure": {"cell": {"a": 3.065, "c": 21.388}, "sites": [["Ti", "2g", 0, 0, 0.159], ["Ti", "2g", 0, 0, 0.3302], ["Ti", "2h", 0.5, 0.5, 0.0767], ["Ti", "2h", 0.5, 0.5, 0.4143], ["Pt", "1a", 0, 0, 0], ["Au", "1b", 0, 0, 0.5], ["Au", "2h", 0.5, 0.5, 0.2443]], "relaxed_in": "r²SCAN", "starting_structure": "a guess, made by putting other elements into a structure that a learned potential had relaxed, and scaling its cell"}, "values": {"sites": {"Ti1": {"Vzz_1e21_V_per_m2": 1.67, "asymmetry": 0.0, "isotope": "49Ti", "quadrupole_coupling_size_MHz": 10.0, "highest_NQR_line_MHz": 2.14}, "Ti2": {"Vzz_1e21_V_per_m2": 0.61, "asymmetry": 0.0, "isotope": "49Ti", "quadrupole_coupling_size_MHz": 3.64, "highest_NQR_line_MHz": 0.781}, "Ti3": {"Vzz_1e21_V_per_m2": 1.22, "asymmetry": 0.0, "isotope": "49Ti", "quadrupole_coupling_size_MHz": 7.28, "highest_NQR_line_MHz": 1.56}, "Ti4": {"Vzz_1e21_V_per_m2": 0.63, "asymmetry": 0.0, "isotope": "49Ti", "quadrupole_coupling_size_MHz": 3.79, "highest_NQR_line_MHz": 0.812}, "Pt": {"Vzz_1e21_V_per_m2": -21.9, "asymmetry": 0.0}, "Au1": {"Vzz_1e21_V_per_m2": -21.7, "asymmetry": 0.0, "Vzz_axis": "along c", "isotope": "197Au", "quadrupole_coupling_size_MHz": 287, "highest_NQR_line_MHz": 143}, "Au2": {"Vzz_1e21_V_per_m2": -21.4, "asymmetry": 0.0, "Vzz_axis": "along c", "isotope": "197Au", "quadrupole_coupling_size_MHz": 283, "highest_NQR_line_MHz": 142}}}, "ground_state": {"method": "r²SCAN", "program": "dft", "energy_above_hull_meV_per_atom": 62, "magnetic_order": "none"}, "notes_on_the_results": {"notes": ["By Löwdin's projections in the DFT code, Au1's d orbitals hold 9.59 electrons, and dxy + dx²−y² − (dxz + dyz)/2 − dz² is 0.00, with z along the axis of Vzz; Au2's d orbitals hold 9.59 electrons, and dxy + dx²−y² − (dxz + dyz)/2 − dz² is 0.00, with z along the axis of Vzz. These counts move charge from anions to cations, so they compare only between sites with like neighbours, and to about 0.03 electron. A positive imbalance makes Vzz more positive, but uneven p orbitals, which aren't counted, often outweigh it.", "The gradient at Pt is what is left of large parts that cancel.", "The gradient at Au1 and Au2 is less sure than the known error says. Those of linear gold(I) were 11 to 38% too small, and those of square-planar gold(III) up to 1.9 mm/s off, most of all where the measured one is near zero.", "At Ti1, Ti2, Ti3, Ti4 and Pt, a coarser mesh of k-points may change the gradient by up to a quarter, or by 0.04 × 10²¹ V/m² where it is small."]}, "run_times": {"this_property": ["r²SCAN single point with electric field gradients (12 atoms, 900 k-points): 28 s on 4 vCPUs (AMD EPYC).", "r²SCAN single point with electric field gradients on a coarser k-mesh as a check (12 atoms, 512 k-points): 58 s on 4 vCPUs (Intel Xeon).", "r²SCAN single point (12 atoms, 512 k-points): 64 s on 4 vCPUs (Intel Xeon).", "Together these used 10 vCPU-minutes."]}}